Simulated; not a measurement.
{"fragment": "TiF2", "formula": "TiF2", "face": "C54-TiSi₂(111)", "about": "Part of a network of reactions for the thermal atomic layer deposition of TiSi2 on itself. The slab was cut from the crystal at rev-vdW-DF2's lattice (a = 4.805, b = 8.267, c = 8.541 Å), and is 6.9 Å thick, with its lowest 42% of atoms held and Si outermost. In rev-vdW-DF2 it had the lowest surface energy of 26 endings of 9 low-index faces that aren't polar, each in its smallest cell, at chemical potentials midway between those of the film's equilibria with its two neighbouring solids. In rev-vdW-DF2's tests of this slab with Cl, CO and an adatom, a finer k-mesh than the energies' moved an energy of adsorption by up to 0.01 eV (1.1%), a wider cell (where the site was the same) by 0.006 eV (0.5%), and more held layers by 0.04 eV (3.5%), where the percentages are of those energies' mean size. The film is taken to be this form of the crystal, though it may grow in another, or be amorphous.", "method": "Plane-wave PAW DFT. rev-vdW-DF2 made the structures and vibrations, from starts that learned potentials proposed, and r²SCAN+rVV10, optB88-vdW and RPBE are single points on those structures. optB88-vdW is close kin to rev-vdW-DF2, so their agreement shows little, and RPBE has no dispersion, so it binds large fragments too weakly. A star marks what is adsorbed. Each fragment is alone in its cell on a clean face, where a film that grows is crowded and rough. Energies are electronic, with no zero-point energy unless they say so. The slab is Ti24Si48, with its lowest 30 atoms held, in a cell of 1.36 nm² by 22.5 Å, with a dipole correction. Its k-mesh is 2×2 shifted for structures and 3×3 for energies, which are extrapolated from a Gaussian smearing of 0.2 eV. Each energy had a search for lower electronic states. rev-vdW-DF2's also tested for a magnet, and the other methods have spin only where it found one. Free molecules and solids were relaxed in rev-vdW-DF2 too, in cells and meshes of their own, and each method has one cutoff for them and the slab. Atoms count as bonded within 1.22 times the sum of their covalent radii plus 0.1 Å, and hollows of different stacking aren't told apart. Wavenumbers are with the slab held still, so by the reduced mass the stretch of a bond to one of its atoms is too low, by up to about half where that atom is much the lighter.", "search": "The learned potential PET-MAD relaxed 112 starts, which were made by docking it at random sites. It then tried 64 changes to the lowest. Another learned potential relaxed 144 more starts. DFT relaxed 5 of the proposed structures.", "known_errors": ["Against 9 binding energies of H, O and small molecules on Ru, Rh and Ir, derived from measurements, the mean absolute error was 0.33 eV (29% of the mean size) in rev-vdW-DF2, 0.49 (43%) in r²SCAN+rVV10, 0.33 (29%) in optB88-vdW and 0.29 (25%) in RPBE. In rev-vdW-DF2, all of them were too strong. RPBE's error is mostly that of NH₃ and two alkanes, which it binds too weakly or not at all. In rev-vdW-DF2, 7 differences between them of over 0.2 eV (0.61 on average) were 25% off, and 100% had the right sign. So rev-vdW-DF2 missed our pass mark (0.2 eV and 25%, with differences under 50% off and 85% right in sign). Trends between faces are barely tested. No measured case had a halogen, a precursor or a large ligand, or was on Mo or a compound.", "In all 26 whole reactions that were checked against tabulated enthalpies (of metal halides, carbonyls and RuO₄), all four methods put the way from the gaseous precursor to the film too far uphill, by a mean 1.6 to 1.9 eV a molecule (47% to 57% of the mean size). Their spread doesn't show this error, and how it's shared among the steps is unknown.", "A random 75 early fragments were searched again, about three times as hard and from another seed. In rev-vdW-DF2 that found a state over 0.1 eV lower (3% of a mean formation energy) in 6 of them, by at most 0.8 eV. The larger ones among them had had about 50 to 65 starts on PET-MAD, where later ones have 112."], "first_starts_that_became_something_else_on_PET-MAD": {"TiF* + F*": 3}, "formation_energy_eV": {"reaction": "Ti(solid) + 2 HF(g) → TiF2* + H2(g)", "rev-vdW-DF2": -3.53, "r²SCAN+rVV10": -3.76, "optB88-vdW": -3.7, "RPBE": -3.24, "range": "0.52 eV, 15% of their mean size (0.23 eV without RPBE)", "signs": "agree"}, "in_rev-vdW-DF2": {"bonded": "Ti to 4 Si and 1 Ti", "bonds_to_the_slab_Å": {"Ti1–Si(s)": [2.64, 2.71, 2.91, 3.1], "Ti1–Ti(s)": [2.97]}, "own_bonds_Å": {"Ti1–F2": 1.8, "Ti1–F3": 1.78}, "bader_charge_e": 0.4, "bader_charges_e": {"Ti1": 1.68, "F2": -0.65, "F3": -0.63}, "work_function_eV": {"clean": 4.68, "with_it": 5.09}, "d_band_centre_of_the_bonded_atoms_when_clean_eV": 1.04, "largest_move_of_a_slab_atom_Å": 0.09, "wavenumbers_cm-1": "58 78 91 99 124 191 205 642 675", "poses_and_their_eV_above_it_on_the_structures_mesh": [["Ti to 4 Si and 1 Ti", 0.0], ["Ti to 4 Si and 2 Ti; F to 1 Si", 0.22], ["Ti to 4 Si and 1 Ti; F to 1 Si", 0.45]], "structure_Å": "Ti1 0.00 0.00 1.13; F2 1.20 0.90 2.13; F3 -1.06 -0.87 2.28; Ti(s) 0.01 0.22 -1.83; Si(s) 1.81 1.79 -0.64; Si(s) -1.01 -2.02 -0.71; Si(s) -1.76 1.66 0.09; Si(s) 1.29 -2.14 0.08"}, "run_times": ["a search for a fragment's poses with the learned potential PET-MAD (75 atoms): 373 s on 16 vCPUs (AMD EPYC).", "relaxations with a learned potential, and not DFT (75 atoms): 11 s on one shared H100.", "rev-vdW-DF2 relaxation of a slab, 6 runs (72 to 75 atoms): 25 to 146 s each on 16 vCPUs (AMD EPYC).", "rev-vdW-DF2 single point on a slab, with a search for lower electronic states, 3 runs (72 to 75 atoms): 15 to 284 s each on 16 vCPUs (AMD EPYC).", "r²SCAN+rVV10 single point on a slab, with a search for lower electronic states, 2 runs (72 to 75 atoms): 68 to 122 s each on 16 vCPUs (AMD EPYC).", "optB88-vdW single point on a slab, with a search for lower electronic states, 2 runs (72 to 75 atoms): 23 to 49 s each on 16 vCPUs (AMD EPYC).", "RPBE single point on a slab, with a search for lower electronic states, 2 runs (72 to 75 atoms): 31 to 34 s each on 16 vCPUs (AMD EPYC).", "rev-vdW-DF2 force constants of an adsorbate by finite differences in the DFT code (75 atoms): 238 s on 16 vCPUs (AMD EPYC)."]}